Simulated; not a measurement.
{"formula": "LaMoO4", "space_group": "C2/c", "property": "electronic permittivity and Born charges", "method": {"name": "HSE06 perturbation theory, with the ions held, on the structure from r²SCAN+U (U = 2.7 eV on Mo), in its magnetic order and averaged over that order's domains", "program": "dft", "known_error": "In our tests of HSE06 on 15 magnetic insulators, beside four in which it gave no value or didn't finish, the electronic permittivity was typically 6% from the measured one, and no crystal's mean error was much over 10%, except in two compounds of Eu, whose values were 20 and 51% too high, but no tested crystal had a moment on a 4d or 5d metal."}, "notes": ["The indices and the reflectance, at normal incidence, hold well below the gap and above the vibrations, and the polarisability is by Clausius and Mossotti's relation. A single permittivity is a mean over directions, and the single index and the reflectance follow from the mean electronic permittivity. The principal indices are listed lowest first, and the birefringence is their spread.", "Tensors have x along a and y in the plane of a and b, and a Born tensor is that of the atom at its site's listed position, with a row for each direction of the field. An element's sites are numbered in the structure's order.", "The structure's stability wasn't tested in HSE06.", "The remaining notes are on the crystal's structure and ground state.", "The gap in r²SCAN+U may be too narrow, but a U on Mo or W can also open a gap in a crystal that is really a metal.", "r²SCAN+U can choose the wrong magnetic order, or give one to a crystal that really has none.", "A U can give moments to a compound with one d electron that really has none, as it does the metal SrVO₃, and VO₂, whose ions really pair."], "caution": "Some of these results are doubtful; see the notes after them.", "structure": {"cell": {"a": 7.212, "b": 11.55, "c": 5.153, "beta": 129.7}, "sites": [["La", "4e", 0, 0.1333, 0.25], ["Mo", "4e", 0, 0.5966, 0.25], ["O", "8f", 0.1382, 0.2985, 0.6447], ["O", "8f", 0.2297, 0.4655, 0.187]], "relaxed_in": "r²SCAN+U (U = 2.7 eV on Mo)", "starting_structure": "a calculated one from the Alexandria database"}, "values": {"electronic_permittivity": 4.62, "refractive_index": 2.15, "principal_refractive_indices": [2.102, 2.12, 2.225], "birefringence": 0.123, "reflectance_below_the_gap": 0.133, "electronic_polarisability_Å3_per_formula_unit": 10.8, "electronic_permittivity_tensor": [[4.69, 0, -0.27], [0, 4.5, 0], [-0.27, 0, 4.68]], "born_charges_e": [{"site": "La", "mean": 4.64, "tensor": [[4.98, 0, 0.1], [0, 4.31, 0], [0.64, 0, 4.61]]}, {"site": "Mo", "mean": 5.52, "tensor": [[5.21, 0, -0.73], [0, 5.55, 0], [-1.05, 0, 5.81]]}, {"site": "O1", "mean": -2.52, "tensor": [[-3.36, 1.2, 0.47], [1.2, -2.72, -0.71], [0.38, -0.65, -1.47]]}, {"site": "O2", "mean": -2.56, "tensor": [[-1.74, 0.17, -0.15], [0.07, -2.21, -0.82], [-0.17, -0.74, -3.74]]}]}, "ground_state": {"method": "r²SCAN+U", "program": "dft", "energy_above_hull_meV_per_atom": 10, "magnetic_order": "antiferromagnetic"}, "notes_on_the_results": {"notes": ["Where the gap without exact exchange is narrow or closed, as it is here, HSE06's electronic permittivity can be far off.", "The remaining notes are on the crystal's structure and ground state.", "Learned potentials relaxed some other structures of this formula and put them higher, and DFT didn't calculate them, so one may still be lower.", "A U works against bonds between atoms of Mo or W, and favours moments in their place: in our tests with r²SCAN, it removed the pairs of MoO₂'s measured structure, and took the real La₂Mo₂O₇ from 9 to 67 meV per atom above the hull. Here such atoms have moments and lie near enough to bond, so those moments, the structure and any gap may be false, and the crystal may seem more stable than it is."]}, "run_times": {"this_property": ["HSE06 single point (24 atoms, 24 k-points, spin-polarised): 7.4 min on 16 vCPUs (Intel Xeon).", "HSE06 DFPT permittivity and Born charges with their ground state (24 atoms, 24 k-points, spin-polarised): 38 min on 16 vCPUs (AMD EPYC).", "Together these used 12 vCPU-hours."]}}